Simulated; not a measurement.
{"formula": "K2CoCl2F4", "space_group": "C2/m", "property": "effective masses", "method": {"name": "r²SCAN+U without spin–orbit coupling or phonons, as the bare bands' conductivity masses, averaged over each edge's carriers at 300 K", "program": "The DFT code and BoltzTraP2 26.3.1"}, "notes": ["A carrier's mass is the harmonic mean over directions.", "The distance to the next band is the least at one k-point, among the states within 0.1 eV of the edge.", "The moments are held in their order, which a real crystal may have lost at 300 K. Another order, even of nearly the same energy, can halve or double a heavy mass.", "These masses can depend strongly on the U, and with the same U two codes differed by a quarter in one of our tests. Real carriers in such a crystal may hop as small polarons, which are left out.", "The remaining notes are on the crystal's structure and ground state.", "In our tests on five chlorides and bromides, the gap in r²SCAN with a U was up to 1.5 eV too narrow. We have tested no fluoride, whose gap may be several eV too narrow.", "r²SCAN+U can choose the wrong magnetic order, or give one to a crystal that really has none.", "With a U, an order of the d orbitals can distort a crystal far more than it really does."], "caution": "Some of these results are doubtful; see the notes after them.", "structure": {"cell": {"a": 10.149, "b": 6.295, "c": 6.504, "beta": 126.89}, "sites": [["K", "4i", 0.2574, 0, 0.7915], ["Co", "2a", 0, 0, 0], ["Cl", "4i", 0.2729, 0, 0.3166], ["F", "8j", 0.0307, 0.2021, 0.8389]], "relaxed_in": "r²SCAN+U (U = 2.3 eV on Co)", "starting_structure": "a calculated one, made by putting other elements into a structure from the Materials Project or the Crystallography Open Database and relaxing it with the learned potential PET-OMat"}, "values": {"electron_mass_mₑ": 4.3, "electron_masses_by_direction_mₑ": {"at 10° from the normal to the bc plane": 2.0, "along b": 8.7, "at 10° from c": 11}, "electron_density_of_states_mass_mₑ": 4.1, "effective_density_of_conduction_states_at_300_K_per_cm3": 2.1e+20, "distance_to_the_next_conduction_band_of_its_spin_eV": 0.24, "hole_mass_mₑ": 12, "hole_masses_by_direction_mₑ": {"along b": 6.6, "at 4° from the normal to the bc plane": 16, "at 4° from c": 23}, "hole_density_of_states_mass_mₑ": 9.9, "effective_density_of_valence_states_at_300_K_per_cm3": 7.8e+20, "distance_to_the_next_valence_band_of_its_spin_eV": 0.0}, "ground_state": {"method": "r²SCAN+U", "program": "dft", "energy_above_hull_meV_per_atom": 129, "magnetic_order": "antiferromagnetic"}, "notes_on_the_results": {"notes": ["The magnetic cell is twice as large as the crystal's primitive cell. That folds the bands, so the next band can be the same one, brought from another wavevector.", "The remaining notes are on the crystal's structure and ground state.", "The crystal's relaxation began in space group I4/mmm with 9 atoms in the primitive cell, and didn't keep that symmetry."], "on_the_method": {"known_error": "We have no test on magnets or on bands as narrow as its electrons' and holes', whose masses depend strongly on the functional and the U, and whose real carriers often hop as small polarons."}}, "run_times": {"this_property": ["r²SCAN+U single point with band energies, 5 runs (18 atoms, 120 k-points, spin-polarised): from 22 s (bands at 57 k-points) to 57 s (bands at 280 k-points) on 16 vCPUs, summing to 3.1 min.", "BoltzTraP2, band interpolation and Boltzmann transport (18 atoms, 22 bands, 345 irreducible k-points): 8 s on 4 vCPUs (Intel Xeon).", "Together these used 50 vCPU-minutes."]}}